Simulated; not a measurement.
{"formula": "CoO2", "space_group": "C2/m", "property": "altermagnetism and spin splitting", "method": {"name": "r²SCAN+U+rVV10 (U = 2.3 eV on Co)", "program": "dft", "known_error": "Its classing of a given order agreed with a second analysis for all 137 antiferromagnets in our tests, so it is as sure as the calculated order and structure."}, "notes": ["The remaining notes are on the crystal's structure and ground state.", "In our tests on oxides, the gap in r²SCAN with a U missed measured ones by 0.5 eV on average, and was about as often too wide as too narrow.", "r²SCAN+U+rVV10 can choose the wrong magnetic order, or give one to a crystal that really has none."], "caution": "The crystal's structure or ground state is in some doubt; see the notes after the results.", "structure": {"cell": {"a": 4.895, "b": 2.783, "c": 5.425, "beta": 126.36}, "sites": [["Co", "2a", 0, 0, 0], ["O", "4i", 0.4726, 0, 0.2129]], "relaxed_in": "r²SCAN+U+rVV10 (U = 2.3 eV on Co)", "starting_structure": "a calculated one from the Materials Project"}, "values": {"is_altermagnet": false, "largest_spin_moment_within_a_sphere_μB": 1.04}, "ground_state": {"method": "r²SCAN+U+rVV10", "program": "dft", "energy_above_hull_meV_per_atom": 200, "magnetic_order": "antiferromagnetic"}, "notes_on_the_results": {"notes": ["In the calculated order, spins are parallel out to 2.78 Å, and opposed in all of the Co–Co pairs at 2.82 Å. The real crystal's pattern can be another.", "It isn't an altermagnet, since a translation takes one spin's atoms to the other's, which makes the two spins' bands the same at every k-point. None of the orders that were searched is one.", "The remaining notes are on the crystal's structure and ground state.", "The crystal's relaxation moved far from the starting structure.", "The crystal's structure is within 0.1 Å of space group R-3m.", "Another structure of this formula, one from our own calculations in space group Pnnm, lies 85 meV per atom below the crystal.", "Another structure of this formula, in space group C2/m, lies 52 meV per atom below the crystal."]}}